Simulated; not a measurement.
{"formula": "KNO2", "space_group": "Cm", "property": "band gap", "method": {"name": "HSE06, without phonons or spin–orbit coupling, but for the values that name the coupling", "program": "dft"}, "notes": ["The nitrite ion also absorbs light near 3.5 eV, by an excitation within the ion, which a band gap leaves out (in water at 354 nm: Holliman et al., 2017, Sci. Rep. 7, 11105).", "HSE06's band edges were sought on its k-mesh, at points where the ground state's bands lie at or near their edges, and where its own levels pointed to a narrower gap. So a place that symmetry doesn't fix is usually taken from those bands, and is only rough.", "Coordinates of k are in the reciprocal axes of the conventional cell."], "structure": {"cell": {"a": 6.912, "b": 5.713, "c": 4.098, "beta": 116.6}, "sites": [["K", "2a", 0, 0, 0], ["N", "2a", 0.479, 0, 0.4173], ["O", "4b", 0.0757, 0.3143, 0.566]], "relaxed_in": "r²SCAN", "starting_structure": "a calculated one from the Materials Project"}, "values": {"band_gap_eV": 4.54, "gap_type": "indirect", "valence_top_at": "zone-boundary point k = (0, 0, 0.5)", "conduction_bottom_at": "near k = (0.16, 0.01, −0.29)", "least_direct_gap_eV": 4.58, "least_direct_gap_at": "zone-boundary point k = (0, 0, 0.5)", "band_gap_with_spin_orbit_eV": 4.54}, "ground_state": {"method": "r²SCAN", "program": "dft", "energy_above_hull_meV_per_atom": 16, "band_gap_eV": 2.99, "magnetic_order": "none"}, "notes_on_the_results": {"notes": ["Spin–orbit coupling doesn't change the gap in r²SCAN on this structure, and so is taken not to change HSE06's."], "on_the_method": {"known_error": "In our tests on crystals other than halides to which it gave 4 to 6 eV, HSE06 missed 14 measured band gaps by 0.4 eV on average, nearly always too narrow, and 28 edges of absorption by as much, either way."}}, "run_times": {"this_property": ["HSE06 single point with band energies (4 atoms, 150 k-points, bands at 5 k-points): 11 s on 16 vCPUs (AMD EPYC).", "r²SCAN+SOC single point with band energies (4 atoms, 120 k-points, with a search for the band edges over many further k-points): 8 s on 16 vCPUs (AMD EPYC).", "Together these used 5.1 vCPU-minutes.", "Of these, the runs added for a study of the band edges with spin–orbit coupling (methods run: r²SCAN+SOC) used 2.1 vCPU-minutes.", "A calculation may also rest on runs that weren't added for it."]}}